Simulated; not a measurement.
{"formula": "La2O3", "space_group": "R-3", "property": "band gap", "method": {"name": "HSE06, without phonons or spin–orbit coupling, but for the values that name the coupling", "program": "dft", "known_error": "In our tests on crystals other than halides to which it gave 4 to 6 eV, HSE06 missed 14 measured band gaps by 0.4 eV on average, nearly always too narrow, and 28 edges of absorption by as much, either way."}, "notes": ["Coordinates of k are in the reciprocal axes of the conventional cell."], "values": {"band_gap_eV": 4.95, "gap_type": "indirect", "valence_top_at": "zone-boundary point k = (0.5, 0, 0.5)", "conduction_bottom_at": "Γ", "least_direct_gap_eV": 5.2, "least_direct_gap_at": "Γ", "band_gap_with_spin_orbit_eV": 4.94}, "measured": ["Measured on La2O3 (P-3m1): band gap 5.4 eV (single crystal, optical absorption edge).", "Measured on La2O3 (P-3m1): band gap 6.0 eV (approximate).", "Measured on La2O3 (C-form, Ia-3): optical gap 5.6 eV (film, onset of strong absorption, UV absorption edge)."], "structure": {"cell": {"a": 6.272, "c": 16.626}, "sites": [["La", "3a", 0, 0, 0], ["La", "3b", 0, 0, 0.5], ["La", "6c", 0, 0, 0.2084], ["O", "18f", 0.019, 0.2979, 0.0986]], "relaxed_in": "r²SCAN", "starting_structure": "a calculated one from the Alexandria database"}, "ground_state": {"method": "r²SCAN", "program": "dft", "energy_above_hull_meV_per_atom": 102, "band_gap_eV": 4.04, "magnetic_order": "none"}, "notes_on_the_results": {"notes": ["The gap with spin–orbit coupling is HSE06's, less the 0.01 eV that the coupling takes from the gap in r²SCAN on this structure.", "The remaining notes are on the crystal's structure and ground state.", "The crystal lies 102 meV per atom above another structure of this formula, one from the Materials Project in space group P-3m1."]}, "run_times": {"this_property": ["HSE06 single point with band energies (10 atoms, 3×3×3 k-mesh, bands at 4 k-points): 13 s on 16 vCPUs (AMD EPYC).", "r²SCAN+SOC single point with band energies (10 atoms, 4×4×4 k-mesh, with a search for the band edges over many further k-points): 8 s on 16 vCPUs (AMD EPYC).", "Together these used 5.6 vCPU-minutes.", "Of these, the runs added for a study of the band edges with spin–orbit coupling (methods run: r²SCAN+SOC) used 2.1 vCPU-minutes.", "A calculation may also rest on runs that weren't added for it."]}}